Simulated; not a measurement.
{"formula": "RbGaAl2I8", "space_group": "P-3", "property": "relaxed structure and formation energy", "method": {"name": "r²SCAN+rVV10", "program": "our DFT code"}, "notes": ["A learned potential took the relaxation's first steps, and DFT finished it. No distortion of lower symmetry was looked for, except any that an order of spins or orbitals brings, so the crystal may be unstable against one.", "The values with spin–orbit coupling rest on a further run, with no atom moved. All the others leave it out. In our tests on six compounds, our DFT code and VASP differed by 0.01 eV per atom on average in the coupling's effect on the formation energy.", "The hull is built from a list of measured and predicted phases of these elements, in the same method. Most of those were relaxed by a learned potential and then loosely by DFT, which in a few left the potential's cell as it was.", "A label such as I1 counts that element's sites, in the structure's order.", "Our list of phases has no other structure of this formula, so none was compared.", "The gap of a halide in r²SCAN+rVV10 is typically 25 to 35% too narrow, by our tests."], "values": {"formation_energy_eV_per_atom": -0.859, "energy_above_hull_meV_per_atom": 16, "cohesive_energy_eV_per_atom": 2.77, "band_gap_eV": 3.08, "gap_is_direct": false, "least_direct_gap_eV": 3.17, "density_g_per_cm3": 4.07, "volume_Å3_per_atom": 41.65, "magnetic_order": "none", "formation_energy_with_spin_orbit_eV_per_atom": -0.842, "band_gap_with_spin_orbit_eV": 3.02, "least_direct_gap_with_spin_orbit_eV": 3.1, "dimensions_of_bonding": 3, "is_polar": false, "nearest_neighbours_Å": {"Al–I": 2.54, "Ga–I": 3.22, "Rb–I": 4.22}, "neighbours": {"Rb": "12 I (6 at 4.22 and 6 at 4.24 Å) [RbI₁₂ cuboctahedron]", "Ga": "6 I at 3.22 Å [GaI₆ octahedron, angles 86 to 94°]", "Al": "4 I (1 at 2.54 and 3 at 2.55 Å) [AlI₄ tetrahedron]", "I1": "1 Al at 2.54 Å and 3 Rb at 4.24 Å", "I2": "1 Al at 2.55 Å, 1 Ga at 3.22 Å (Al–I–Ga 122°) and 1 Rb at 4.22 Å"}, "lowest_mixture_of_other_formulas": [{"formula": "RbAlI4", "space_group": "P2_1/c", "share_of_atoms": 0.5, "formation_energy_eV_per_atom": -1.135, "structure_is_by_analogy": true}, {"formula": "AlI3", "space_group": "P2_1/c", "share_of_atoms": 0.333, "formation_energy_eV_per_atom": -0.735, "structure_is_from": "the Materials Project"}, {"formula": "GaI2", "space_group": "C2/m", "share_of_atoms": 0.125, "formation_energy_eV_per_atom": -0.499, "structure_is_by_analogy": true}, {"formula": "Ga", "share_of_atoms": 0.042}], "energy_above_that_mixture_meV_per_atom": 16}, "structure": {"cell": {"a": 7.337, "c": 10.721}, "sites": [["Rb", "1a", 0, 0, 0], ["Ga", "1b", 0, 0, 0.5], ["Al", "2d", "1/3", "2/3", 0.2399], ["I", "2d", "1/3", "2/3", 0.0032], ["I", "6g", -0.0037, 0.3437, 0.3145]], "relaxed_in": "r²SCAN+rVV10", "before_relaxation": {"source": "a calculated one from the Alexandria database", "space_group": "P-3", "cell": {"a": 7.598, "c": 11.218}, "sites": [["Rb", "1a", 0, 0, 0], ["Ga", "1b", 0, 0, 0.5], ["Al", "2d", "1/3", "2/3", 0.2379], ["I", "2d", "1/3", "2/3", 0.01], ["I", "6g", 0.0124, 0.3436, 0.3095]]}}, "notes_on_the_results": {"notes": ["Through its 6 I, Ga shares corners with 6 Al. Through its 4 I, Al shares corners with 3 Ga. That count leaves out Rb.", "The formation energy is relative to bcc Rb, α-Ga, fcc Al and solid I₂.", "The GaI₂ in the mixture lies 15 meV per atom below a measured form, which is in space group R3c (COD 1537330).", "No moments survive from a start with parallel spins.", "The band gap is indirect, from a point near k = (0.04, 0.09, 0.5) to a point near k = (0.61, −0.23, 0.4). The least direct gap lies at A. Here k is in the reciprocal axes of the conventional cell."], "on_the_method": {"known_error": "On compounds with a large volume per atom in our tests, it missed measured formation enthalpies by 0.06 eV per atom and volumes by 1.7% on average. Its competing phases and elements may have used any of our builds. Put on one zero, their energies agreed within 0.13 meV per atom in nine of ten, but about one magnetic run in fifty ended in another state."}}, "run_times": {"relaxation_and_ground_state": ["The learned potential PET-MAD, first guess at the structure, which DFT may not use (12 atoms): 11 s on 4 vCPUs (Intel Xeon).", "Our DFT code, r²SCAN+rVV10 single point, 2 runs (12 atoms, 18 k-points): 14 s and 22 s (spin-polarised) on 4 vCPUs (Intel Xeon).", "Our DFT code, r²SCAN+rVV10 relaxation, 2 runs (12 atoms): 10 s (81 k-points, 2 steps) and 14 s (18 k-points, 6 steps) on 16 vCPUs (Intel Xeon).", "Our DFT code, r²SCAN+rVV10 single point with band energies, 3 runs (12 atoms, 18 k-points): from 9 s (bands at 38 k-points) to 16 s (bands at 50 k-points) on 16 vCPUs, summing to 38 s.", "Our DFT code, r²SCAN+rVV10 single point with band energies (12 atoms, 18 k-points, bands at 19 k-points): 24 s on 4 vCPUs (Intel Xeon).", "Our DFT code, r²SCAN+rVV10+SOC single point with band energies (12 atoms, 18 k-points, bands at 10 k-points): 12 s on 16 vCPUs (Intel Xeon).", "Together these used 24 vCPU-minutes."]}}